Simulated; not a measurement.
{"formula": "Sc4BCl6", "space_group": "Pbam", "property": "orbital make-up of the electronic states", "method": {"name": "r²SCAN, with Löwdin's projections of the states", "program": "our DFT code", "known_error": "In our tests on 61 crystals, our DFT code and VASP agreed within 0.05 eV on a centre and 1 point on a share nine times in ten, but another choice of orbitals often changes a share by 10 to 60% of itself, and typically moves a centre by 0.1 eV, or by 0.3 for an early metal's d and 0.7 for a metal's p."}, "notes": ["Our DFT code projects the states on free atoms' orbitals, made orthogonal by Löwdin's method, and our own script averages over energy, so counts and shares are approximate.", "A shell's centre is the mean energy of the middle 80% of its filled states, over all its element's atoms, and its marks are the means around their 10% and 90% points. Its count includes its share of the bonds, so a formally empty shell has one too.", "Energies are from the Fermi level, and states are counted down to −17 eV. A shell may have gaps between its marks, so its centre is a mean and needn't be a level. Weight in a distant band can pull a mark far out, and the centre too.", "Densities of states are of both spins, and are converged to about 5%, except beside narrow peaks and in dips. Those at the Fermi level are averaged over about 0.1 eV, so beside a steep edge they take in its tail.", "The rest of the states lies in shells that aren't named, such as most elements' outer s, or in no orbital, as between the atoms. Most metals' empty p shells aren't projected on, so their neighbours' counts and shares take in part of that weight.", "The d shell of Sc is wide enough to take in part of the neighbours' states, so its weight in the filled states and at the Fermi level can be too high."], "values": {"filled_shells": {"Sc 3d": {"electrons_per_atom": 1.6, "centre_eV": -3.25, "lower_mark_eV": -6.4, "upper_mark_eV": -0.3}, "B 2p": {"electrons_per_atom": 2.9, "centre_eV": -1.65, "lower_mark_eV": -3.0, "upper_mark_eV": -1.3}, "Cl 3p": {"electrons_per_atom": 5.4, "centre_eV": -5.61, "lower_mark_eV": -6.7, "upper_mark_eV": -4.4}}, "states_at_the_fermi_level_per_eV_per_atom": 0.37, "mean_states_per_eV_per_atom_in_ranges_from_the_fermi_level": {"−1.5 to 0 eV": 0.19, "−0.3 to 0 eV": 0.3, "0 to 0.3 eV": 0.38, "0 to 1.5 eV": 0.36}, "shares_at_the_fermi_level_percent": {"Sc 3d": 90, "Cl 3p": 5, "B 2p": 1, "the rest": 4}, "states_at_the_fermi_level_per_eV_per_atom_of_its_element": {"Sc 3d": 0.92, "B 2p": 0.043, "Cl 3p": 0.033}}, "structure": {"cell": {"a": 11.987, "b": 12.188, "c": 3.6}, "sites": [["Sc", "4g", 0.1311, 0.1412, 0], ["Sc", "4h", 0.0993, 0.9108, 0.5], ["B", "2a", 0, 0, 0], ["Cl", "4g", 0.218, 0.805, 0], ["Cl", "4h", 0.0341, 0.2577, 0.5], ["Cl", "4h", 0.2422, 0.5569, 0.5]], "relaxed_in": "r²SCAN", "starting_structure": "a measured one from the Crystallography Open Database"}, "ground_state": {"method": "r²SCAN", "program": "our DFT code", "energy_above_hull_meV_per_atom": 0, "magnetic_order": "none"}, "notes_on_the_results": {"notes": ["Within 1.5 eV of the Fermi level the density of states, per eV and atom and averaged over about 0.1 eV, is highest (1.02) at the lower end of that range. Unaveraged, it is under 0.002, as in a gap or a very light band, from about −0.68 to −0.23 eV.", "The remaining notes are on the crystal's structure and ground state.", "The ground state's Fermi level lies about 0.2 eV above a gap of about 0.5 eV, with 2 electrons between them for every 22 atoms."]}, "run_times": {"this_property": ["Our DFT code, r²SCAN single point with density of states (22 atoms, 90 k-points, 648-point k-mesh for the density of states): 74 s on 16 vCPUs (AMD EPYC)."]}}